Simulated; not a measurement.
{"material": "rutile TiO₂ with 2 Y for Ti and 1 W for Ti in 16 formula units, in the lowest arrangement found, stress-free", "wanted": "its energy against competing phases", "series": ["rutile TiO₂ with 2 Y for Ti in 16 formula units, made neutral, in the lowest arrangement found, stress-free: what makes it neutral changes", "rutile TiO₂ with n times 2 Y for Ti and 1 W for Ti, in the lowest arrangement found, stress-free: the share changes", "rutile TiO₂ with 2 M for Ti and 1 W for Ti in 16 formula units, in the lowest arrangement found, stress-free: M changes", "rutile TiO₂ with 2 Y for Ti and 1 M for Ti in 16 formula units, in the lowest arrangement found, stress-free: M changes"], "method": "Plane-wave PAW DFT in VASP 6.6.1 (a patched build, r10), at 0 K and without spin, in a neutral periodic cell, Ti₁₃Y₂WO₃₂. It has a cutoff of 600 eV, mostly the GW potentials, a correction for Pulay stress, and 8 k-points, moved a quarter of a step off Γ. The learned potential PET-MAD relaxed all 27 distinct arrangements of the added and missing atoms. It then searched for distortions from 201 shaken starts, and PBEsol relaxed its lowest 8 minima and went on from the lowest. The arrangements had two searches, of which the second and longer favoured symmetric ones, and replaced the first only if PBEsol put it 3 meV per formula unit lower. As the cell repeats, its added Y and W atoms form endless rows of sites under 4.7 Å apart. Each functional relaxed the atoms and the lattice itself, and went on downhill wherever a vibration at Γ was unstable, alone or with a strain, whose stiffness was taken from the learned potential. So only distortions with this cell's period were tried. Each other phase has its own search and relaxations, in a cell and on a k-mesh of its own. The α-PbO₂-type cell had no test of its vibrations in DFT. HSE06's energies are for the r²SCAN+rVV10 structures, as PBEsol's on a fine k-mesh plus the hybrid's change from it on a coarse one.", "definitions": "A formula unit is that of the undoped host, TiO₂, with its share of any added or missing atoms. Energies have no zero-point or thermal part, and no surfaces. A cell's framework is the bonds of the cations on Ti's sites, up to 1.3 times each one's mean length. The cell counts as its phase while it keeps most of the ideal framework's bonds, gains few others, and keeps roughly its shape, so it may be tilted, distorted, or rebuilt around a dopant. Coordinations are Hoppe's effective ones.", "known_errors": ["Against measurements, where the first method is judged by marks that were set beforehand.", "The enthalpy from undoped rutile to anatase, brookite and α-PbO₂-type TiO₂, in r²SCAN+rVV10, PBEsol, the LDA and HSE06: 3 changes are off by 169%, 287%, 240% and 305% of their mean size (mark 50%); the sign is right in 0, 0, 0 and 0 of 3 (mark 100%). That misses.", "Every method here puts undoped anatase, brookite and α-PbO₂-type TiO₂ below rutile, though all three are measured to lie above it.", "In four cases, finer k-meshes moved these energies by up to 1.5 meV per formula unit (6% of that difference), and HSE06's by up to 4 meV (1% of that one).", "A doped cell is one arrangement, and not an average over them. So the arrangement, and the cell's shape, can decide the sign of a change, and of a trend with the share.", "The learned potential slightly favours polar forms. Of the first 135 cells that were searched again from another seed, two ended lower, by 1 and 4 meV per formula unit. "], "the anatase phase's energy over the rutile one's, in meV per formula unit": {"r²SCAN+rVV10": 14.4, "PBEsol": -46.3, "LDA": -10.2, "HSE06": -86.8, "methods_agree_on_the_sign": "no"}, "the α-PbO₂-type phase's energy over the rutile one's, in meV per formula unit": {"r²SCAN+rVV10": -81.7, "PBEsol": -67.4, "LDA": -78.0, "HSE06": -62.7, "methods_agree_on_the_sign": "yes"}, "changes": {"from": "rutile TiO₂, stress-free", "the anatase phase's energy over the rutile one's, in meV per formula unit": {"r²SCAN+rVV10": 18.7, "PBEsol": 16.5, "LDA": 24.4, "HSE06": 4.5, "methods_agree_on_the_sign": "yes"}, "the α-PbO₂-type phase's energy over the rutile one's, in meV per formula unit": {"r²SCAN+rVV10": -55.1, "PBEsol": -45.0, "LDA": -49.5, "HSE06": -56.5, "methods_agree_on_the_sign": "yes"}}, "each_phase_in_r²SCAN+rVV10": {"rutile": {"space_group": "P1", "a_b_c_A": [4.627, 4.654, 3.041], "volume_per_formula_unit_A3": 32.74, "mean_bond_A_and_coordination": {"Ti": [1.946, 5.6], "Y": [2.216, 6.0], "W": [1.909, 5.9]}, "framework's_bonds": {"ideal": 96, "lost": 0, "new": 0}, "largest_shift_from_an_ideal_site_A": 0.39, "HSE06_gap_eV": 3.43}, "anatase": {"space_group": "P1", "a_b_c_A": [3.845, 3.774, 10.028], "volume_per_formula_unit_A3": 36.37, "mean_bond_A_and_coordination": {"Ti": [1.938, 5.6], "W": [1.89, 5.6], "Y": [2.206, 5.8]}, "framework's_bonds": {"ideal": 96, "lost": 2, "new": 0}, "largest_shift_from_an_ideal_site_A": 0.68, "HSE06_gap_eV": 3.66}, "α-PbO₂-type": {"space_group": "P1", "a_b_c_A": [4.629, 5.534, 4.992], "volume_per_formula_unit_A3": 31.95, "mean_bond_A_and_coordination": {"Y": [2.256, 6.4], "Ti": [1.938, 5.3], "W": [1.873, 5.1]}, "framework's_bonds": {"ideal": 96, "lost": 0, "new": 4}, "largest_shift_from_an_ideal_site_A": 0.53, "HSE06_gap_eV": 4.2}}, "notes_on_the_results": {"doubts": ["The α-PbO₂-type cell is partly rebuilt, since its framework has 4 bonds that the ideal phase lacks."]}, "run_times": ["a search with the learned potential PET-MAD, 3 runs (48 atoms): 190 to 482 s each on 16 vCPUs (AMD EPYC, Intel Xeon).", "a search with the learned potential PET-MAD, 3 runs (48 atoms): 274 to 432 s each on 32 vCPUs (AMD EPYC, Intel Xeon).", "PBEsol relaxation in VASP, 33 runs (48 atoms): 152 to 1,351 s each on 32 vCPUs (AMD EPYC, Intel Xeon).", "PBEsol forces on displaced atoms in VASP, 35 runs (48 atoms): 1,178 to 3,178 s each on 32 vCPUs (AMD EPYC, Intel Xeon).", "r²SCAN+rVV10 relaxation in VASP, 5 runs (48 atoms): 404 to 1,561 s each on 32 vCPUs (AMD EPYC, Intel Xeon).", "PBEsol permittivity and Born charges by perturbation theory in VASP, 3 runs (48 atoms): 1,935 to 4,971 s each on 32 vCPUs (AMD EPYC, Intel Xeon).", "r²SCAN+rVV10 forces on displaced atoms in VASP, 18 runs (48 atoms): 944 to 2,656 s each on 32 vCPUs (AMD EPYC, Intel Xeon).", "r²SCAN+rVV10 relaxation under constant forces in VASP, 5 runs (48 atoms): 1,909 to 2,958 s each on 32 vCPUs (AMD EPYC, Intel Xeon).", "r²SCAN+rVV10 levels on a fine mesh in VASP (48 atoms): 1,169 s on 32 vCPUs (Intel Xeon).", "PBEsol relaxation under constant forces in VASP, 2 runs (48 atoms): 832 to 1,016 s each on 32 vCPUs (Intel Xeon).", "PBEsol levels on a fine mesh in VASP, 4 runs (48 atoms): 518 to 1,119 s each on 32 vCPUs (Intel Xeon).", "LDA relaxation in VASP, 3 runs (48 atoms): 243 to 992 s each on 32 vCPUs (AMD EPYC, Intel Xeon).", "LDA forces on displaced atoms in VASP, 12 runs (48 atoms): 276 to 2,353 s each on 32 vCPUs (AMD EPYC, Intel Xeon).", "LDA permittivity and Born charges by perturbation theory in VASP (48 atoms): 2,952 s on 32 vCPUs (AMD EPYC).", "LDA relaxation under constant forces in VASP, 4 runs (48 atoms): 437 to 1,385 s each on 32 vCPUs (AMD EPYC, Intel Xeon).", "LDA levels on a fine mesh in VASP (48 atoms): 941 s on 32 vCPUs (AMD EPYC).", "HSE06 single point in VASP, 3 runs (48 atoms): 1,950 to 3,651 s each on 32 vCPUs (AMD EPYC).", "dielectric-dependent hybrid single point in VASP (48 atoms): 2,140 s on 32 vCPUs (Intel Xeon)."]}